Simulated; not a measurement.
{"formula": "YCu3", "space_group": "Pmmn", "property": "plasma frequency and Fermi velocity", "method": {"name": "r²SCAN", "program": "The DFT code and BoltzTraP2 26.3.1", "known_error": "In our tests on 28 metals, its plasma frequencies missed the measured ones by 13% in the median and were mostly too high, most of all in the magnets Fe and FeSn, at 1.7 and 2.6 times the measured."}, "notes": ["BoltzTraP2 interpolated the bands from 1764 irreducible k-points. The sums over the Fermi surface are at 300 K, without spin–orbit coupling. The plasma frequency is Drude's, unscreened. All electrons are taken to have one mean free path λ, which isn't calculated. Correlations that make electrons heavier are left out."], "caution": "The crystal's structure or ground state is in some doubt; see the notes after the results.", "structure": {"origin_choice": 2, "cell": {"a": 4.167, "b": 5.867, "c": 5.401}, "sites": [["Y", "2a", 0.25, 0.25, 0.1186], ["Cu", "2b", 0.25, 0.75, 0.286], ["Cu", "4e", 0.25, 0.0357, 0.6238]], "relaxed_in": "r²SCAN", "starting_structure": "a calculated one from the Alexandria database"}, "values": {"plasma_frequency_eV": 4.87, "rms_fermi_velocity_1e5_m_per_s": 4.87, "resistivity_times_mean_free_path_1e-16_ohm_m2": 11.6, "lowest_plasma_frequency_eV": 3.53, "highest_plasma_frequency_eV": 5.74, "resistivity_times_mean_free_path_along_best_axis_1e-16_ohm_m2": 8.74, "resistivity_times_mean_free_path_along_worst_axis_1e-16_ohm_m2": 19.4}, "ground_state": {"method": "r²SCAN", "program": "dft", "energy_above_hull_meV_per_atom": 49, "magnetic_order": "none"}, "notes_on_the_results": {"notes": ["The plasma frequency is 5.74 eV along a, 5.08 along b and 3.53 along c, with a root mean square of 4.87. On their own k-mesh, these sums have 0.63 states per eV and atom at the Fermi level.", "The resistivity times λ is 8.74 × 10⁻¹⁶ Ω m² along a, 10.8 along b and 19.4 along c, with a harmonic mean of 11.6.", "The remaining notes are on the crystal's structure and ground state.", "Learned potentials relaxed some other structures of this formula and put them higher, and DFT didn't calculate them, so one may still be lower."]}, "run_times": {"this_property": ["r²SCAN single point with band energies (8 atoms, 350 k-points, bands at 112 k-points): 24 s on 4 vCPUs (Intel Xeon).", "r²SCAN single point with band energies, 7 runs (8 atoms, 350 k-points): from 7 s (bands at 320 k-points) to 33 s (bands at 882 k-points) on 16 vCPUs, summing to 2.1 min.", "BoltzTraP2, band interpolation and Boltzmann transport, 4 runs (8 atoms, 6 bands): from 7 s (112 irreducible k-points) to 21 s (1,764 irreducible k-points) on 4 vCPUs (AMD EPYC), summing to 42 s.", "Together these used 38 vCPU-minutes."]}}